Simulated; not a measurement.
{"formula": "Ag2PbNpI8", "space_group": "P-1", "property": "orbital make-up of the electronic states", "method": {"name": "r²SCAN+U (U = 1 eV on Np), with Löwdin's projections of the states", "program": "dft", "known_error": "We haven't tested it with a U on an f shell, and without a U another choice of orbitals often changes a share by 10 to 60% of itself, and typically moves a centre by 0.1 eV, or by 0.3 for an early metal's d and 0.7 for a metal's p."}, "notes": ["The DFT code projects the states on free atoms' orbitals, made orthogonal by Löwdin's method, and our own script averages over energy, so counts and shares are approximate.", "A shell's centre is the mean energy of the middle 80% of its filled states, over all its element's atoms, and its marks are the means around their 10% and 90% points. Its count includes its share of the bonds, so a formally empty shell has one too.", "Energies are from the valence-band top, and states are counted down to −12 eV, or −17 for Pb 6s, Pb 6p, Np 6d and I 5p. A shell may have gaps between its marks, so its centre is a mean and needn't be a level. Weight in a distant band can pull a mark far out, and the centre too.", "The U lowers the filled states of the shell that it acts on and raises the empty ones, so these figures depend on its size.", "In reality the 5f states of Np are much changed by spin–orbit coupling and by correlation, which are left out, so their figures are only a rough guide.", "The shares of the highest filled and the lowest empty state are means over any states that are degenerate with them. Those within 0.3 eV can differ, since a flatter band nearby can outweigh that state.", "The rest of the states lies in shells that aren't named, such as most elements' outer s, or in no orbital, as between the atoms. Most metals' empty p shells aren't projected on, so their neighbours' counts and shares take in part of that weight.", "The d shell of Np is wide enough to take in part of the neighbours' states, so its weight in the filled states can be too high.", "These states are calculated without spin–orbit coupling, which would split I 5p and Pb 6p.", "The remaining notes are on the crystal's structure and ground state.", "The ground state's moments on neptunium are the spins alone, without the orbital moments that spin–orbit coupling brings. The real moments on neptunium, and their order, may be quite different, or they may vanish.", "r²SCAN+U can choose the wrong magnetic order, or give one to a crystal that really has none."], "caution": "The crystal's structure or ground state is in some doubt; see the notes after the results.", "values": {"filled_shells": {"Ag 4d": {"electrons_per_atom": 9.9, "centre_eV": -2.72, "lower_mark_eV": -3.6, "upper_mark_eV": -1.0}, "Pb 6s": {"electrons_per_atom": 2.0, "centre_eV": -7.23, "lower_mark_eV": -8.6, "upper_mark_eV": -2.1}, "Pb 6p": {"electrons_per_atom": 1.5, "centre_eV": null, "lower_mark_eV": null, "upper_mark_eV": -1.3}, "Np 6d": {"electrons_per_atom": 2.3, "centre_eV": null, "lower_mark_eV": null, "upper_mark_eV": -1.2}, "Np 5f": {"electrons_per_atom": 3.9, "centre_eV": -1.84, "lower_mark_eV": -2.3, "upper_mark_eV": -0.9}, "I 5p": {"electrons_per_atom": 5.3, "centre_eV": -1.77, "lower_mark_eV": -3.3, "upper_mark_eV": -0.5}}, "shares_within_0.3_eV_of_the_valence_band_top_percent": {"I 5p": 73, "Ag 4d": 20, "Np 5f": 2, "Pb 6s": 2, "Np 6d": 1, "the rest": 2}, "shares_within_0.3_eV_of_the_conduction_band_bottom_percent": {"Np 5f": 79, "I 5p": 19, "Ag 4d": 1, "the rest": 1}, "shares_of_the_highest_filled_state_percent": {"I 5p": 71, "Ag 4d": 18, "Np 5f": 5, "Pb 6s": 4, "the rest": 2}, "shares_of_the_lowest_empty_state_percent": {"Np 5f": 77, "I 5p": 20, "Ag 4d": 1, "the rest": 2}}, "structure": {"cell": {"a": 7.56, "b": 7.758, "c": 9.25, "alpha": 71.11, "beta": 89.86, "gamma": 79.89}, "sites": [["Ag", "2i", 0.4726, 0.3561, 0.1574], ["Pb", "1a", 0, 0, 0], ["Np", "1b", 0, 0, 0.5], ["I", "2i", 0.1056, 0.2571, 0.1957], ["I", "2i", 0.1267, 0.2314, 0.6698], ["I", "2i", 0.3644, 0.7615, 0.5448], ["I", "2i", 0.397, 0.7522, 0.0877]], "relaxed_in": "r²SCAN+U (U = 1 eV on Np)", "starting_structure": "a calculated one from the Alexandria database"}, "ground_state": {"method": "r²SCAN+U", "program": "dft", "energy_above_hull_meV_per_atom": 34, "magnetic_order": "antiferromagnetic"}, "notes_on_the_results": {"notes": ["Part of Pb 6p lies far down, among the s bands, which pull its lower mark down to −11.0 eV, and can pull its centre too, which comes out at −3.33 eV, so neither is given as a value.", "Part of Np 6d lies far down, among the s bands, which pull its lower mark down to −12.0 eV, and can pull its centre too, which comes out at −3.43 eV, so neither is given as a value.", "The remaining notes are on the crystal's structure and ground state.", "The spins lie 7.6 Å or more apart and hardly couple, so they would be paramagnetic at all but the lowest temperatures.", "The electrons with a U may settle in several states, and this is the lowest that a search found in this cell.", "The ground state's band edges weren't searched for again with spin–orbit coupling, so its gap with that may be too wide."]}, "run_times": {"this_property": ["r²SCAN+U single point with density of states (24 atoms, 36 k-points, 210-point k-mesh for the density of states, spin-polarised): 7.0 min on 16 vCPUs (Intel Xeon)."]}}